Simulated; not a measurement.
{"formula": "SrLa8Ir4", "space_group": "C2/m", "property": "electric field gradients and quadrupole couplings", "method": {"name": "r²SCAN", "program": "dft", "known_error": "These runs use's own PAW data, which differ from the ground state's."}, "notes": ["The gradients are for atoms at rest. Vzz is the tensor's principal value of largest size. A coupling is the size of eQVzz/h, for the isotope's tabulated quadrupole moment Q (Stone, IAEA, INDC(NDS)-0833, 2021). A site's number counts its element's sites in the structure's order.", "Spin–orbit coupling is left out, which can move the gradients at and beside Ir. In our tests it moved some heavy elements' by next to nothing, and Bi's in Bi₂Se₃ by over half."], "structure": {"cell": {"a": 20.738, "b": 4.298, "c": 14.174, "beta": 132.36}, "sites": [["Sr", "2a", 0, 0, 0], ["La", "4i", 0.0428, 0, 0.7312], ["La", "4i", 0.2882, 0, 0.9316], ["La", "4i", 0.3356, 0, 0.6491], ["La", "4i", 0.3591, 0, 0.4039], ["Ir", "4i", 0.146, 0, 0.4664], ["Ir", "4i", 0.3364, 0, 0.1786]], "relaxed_in": "r²SCAN", "starting_structure": "a calculated one from the Alexandria database"}, "values": {"sites": {"Sr": {"Vzz_1e21_V_per_m2": -2.09, "asymmetry": 0.74, "isotope": "87Sr", "quadrupole_coupling_size_MHz": 15.4, "highest_NQR_line_MHz": 2.45}, "La1": {"Vzz_1e21_V_per_m2": 6.44, "asymmetry": 0.47, "isotope": "139La", "quadrupole_coupling_size_MHz": 32.1, "highest_NQR_line_MHz": 6.72}, "La2": {"Vzz_1e21_V_per_m2": 2.09, "asymmetry": 0.11, "isotope": "139La", "quadrupole_coupling_size_MHz": 10.4, "highest_NQR_line_MHz": 2.23}, "La3": {"Vzz_1e21_V_per_m2": 4.2, "asymmetry": 0.11, "isotope": "139La", "quadrupole_coupling_size_MHz": 20.9, "highest_NQR_line_MHz": 4.48}, "La4": {"Vzz_1e21_V_per_m2": 7.19, "asymmetry": 0.43, "isotope": "139La", "quadrupole_coupling_size_MHz": 35.8, "highest_NQR_line_MHz": 7.52}, "Ir1": {"Vzz_1e21_V_per_m2": 5.45, "asymmetry": 0.61, "Vzz_axis": "along b", "isotope": "191Ir", "quadrupole_coupling_size_MHz": 108, "highest_NQR_line_MHz": 57.1}, "Ir2": {"Vzz_1e21_V_per_m2": 8.57, "asymmetry": 0.51, "Vzz_axis": "along b", "isotope": "191Ir", "quadrupole_coupling_size_MHz": 169, "highest_NQR_line_MHz": 88.1}}}, "ground_state": {"method": "r²SCAN", "program": "dft", "energy_above_hull_meV_per_atom": 5, "magnetic_order": "none"}, "notes_on_the_results": {"notes": ["By Löwdin's projections in the DFT code, Ir1's d orbitals hold 8.11 electrons, and dxy + dx²−y² − (dxz + dyz)/2 − dz² is 0.00, with z along the axis of Vzz; Ir2's d orbitals hold 8.12 electrons, and dxy + dx²−y² − (dxz + dyz)/2 − dz² is 0.00, with z along the axis of Vzz. These counts move charge from anions to cations, so they compare only between sites with like neighbours, and to about 0.03 electron. A positive imbalance makes Vzz more positive, but uneven p orbitals, which aren't counted, often outweigh it.", "The gradient at Ir1 and Ir2 is less sure than the known error says.", "At Sr, La1, La2, La3 and La4, a coarser mesh of k-points may change the gradient by up to a quarter, or by 0.04 × 10²¹ V/m² where it is small."]}, "run_times": {"this_property": ["r²SCAN single point with electric field gradients (13 atoms, 480 k-points): 34 s on 16 vCPUs (AMD EPYC).", "r²SCAN single point with electric field gradients on a coarser k-mesh as a check (13 atoms, 192 k-points): 1.7 min on 4 vCPUs (Intel Xeon).", "r²SCAN single point (13 atoms, 192 k-points): 34 s on 16 vCPUs (AMD EPYC).", "Together these used 25 vCPU-minutes."]}}